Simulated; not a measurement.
{"formula": "VFe6Pd12", "space_group": "R-3", "property": "relaxed structure and formation energy", "method": {"name": "r²SCAN", "program": "dft", "known_error": "On magnetic metals in our tests, it missed measured formation enthalpies by 0.08 eV per atom and volumes by 2% on average. Its competing phases and elements may have used any of our builds. Put on one zero, their energies agreed within 0.13 meV per atom in nine of ten, but about one magnetic run in fifty ended in another state."}, "notes": ["A learned potential took the relaxation's first steps, and DFT finished it. No distortion of lower symmetry was looked for, except any that an order of spins or orbitals brings, so the crystal may be unstable against one.", "The hull is built from a list of measured and predicted phases of these elements, in the same method. Most of those were relaxed by a learned potential and then loosely by DFT, which in a few left the potential's cell as it was.", "In our tests the cohesive energies of 22 transition metals missed by 0.4 eV per atom on average, and a compound carries its elements' errors in proportion.", "The states at the Fermi level are averaged over about 0.1 eV.", "A label such as Pd1 counts that element's sites, in the structure's order.", "The formation energy is relative to bcc V, ferromagnetic bcc Fe and fcc Pd (ferromagnetic in r²SCAN, unlike the real metal; the moments lower that metal by about 10 meV per Pd atom).", "Our list of phases has no other structure of this formula, so none was compared.", "r²SCAN puts the magnetic metals Cr, Fe and Co too low in energy beside many of their compounds, so one that has been made can seem unstable, most of all where that element is among its competing phases. In our tests, the formation energies of CoSb, Co₂P, Zr₂Co, HfCo₂, FeGe, FeSi and Cr₃Si lay about 0.1 to 0.2 eV per atom above measured ones, but those of Pt's alloys with Cr or Fe (CrPt₃, FePt, FePt₃ and Fe₃Pt) lay about as far below.", "r²SCAN can give a metal moments that are too large, or that the real one lacks, and can choose the wrong order."], "values": {"formation_energy_eV_per_atom": -0.148, "energy_above_hull_meV_per_atom": 38, "cohesive_energy_eV_per_atom": 4.46, "band_gap_eV": 0.0, "states_at_fermi_level_per_eV_per_atom": 0.61, "unenhanced_sommerfeld_coefficient_mJ_per_K2_per_mol_of_atoms": 1.44, "density_g_per_cm3": 10.26, "volume_Å3_per_atom": 14.17, "magnetic_order": "ferrimagnetic", "kind_of_order_is_decided_in_this_method": true, "net_moment_μB_per_formula_unit": 20.48, "dimensions_of_bonding": 3, "is_polar": false, "nearest_neighbours_Å": {"Fe–Pd": 2.63, "Pd–Pd": 2.66, "V–Pd": 2.73}, "neighbours": {"V": "12 Pd (6 at 2.73 and 6 at 2.75 Å) [cuboctahedron]", "Fe": "9 Pd at 2.63 to 2.78 Å and 3 Fe (2 at 2.68 and 1 at 2.83 Å) [cuboctahedron]", "Pd1": "7 Pd at 2.66 to 2.79 Å, 4 Fe (1 at 2.67, 2 at 2.69 and 1 at 2.78 Å) and 1 V at 2.73 Å [cuboctahedron]", "Pd2": "5 Fe at 2.63 to 2.74 Å, 6 Pd at 2.66 to 2.79 Å and 1 V at 2.75 Å [cuboctahedron]"}, "shortest_distances_of_other_pairs_Å": {"V–Fe": 3.85}, "lowest_mixture_of_other_formulas": [{"formula": "VFe2Pd6", "space_group": "Fmmm", "share_of_atoms": 0.474, "formation_energy_eV_per_atom": -0.229, "structure_is_from": "Alexandria"}, {"formula": "FePd2", "space_group": "I4/mmm", "share_of_atoms": 0.442, "formation_energy_eV_per_atom": -0.161, "structure_is_from": "Alexandria"}, {"formula": "Fe3Pd", "space_group": "P4/nmm", "share_of_atoms": 0.084, "formation_energy_eV_per_atom": -0.07, "structure_is_from": "our own calculations"}], "energy_above_that_mixture_meV_per_atom": 38}, "structure": {"cell": {"a": 11.864, "c": 6.625}, "sites": [["V", "3a", 0, 0, 0], ["Fe", "18f", 0.0299, 0.2788, 0.3344], ["Pd", "18f", 0.0095, 0.139, 0.6653], ["Pd", "18f", 0.0673, 0.5575, 0.6723]], "relaxed_in": "r²SCAN", "before_relaxation": {"source": "a calculated one from the Alexandria database", "space_group": "R-3", "cell": {"a": 11.912, "c": 6.677}, "sites": [["V", "3a", 0, 0, 0], ["Fe", "18f", 0.0313, 0.2806, 0.3324], ["Pd", "18f", 0.0101, 0.139, 0.6659], ["Pd", "18f", 0.0677, 0.558, 0.6722]]}}, "run_times": {"relaxation_and_ground_state": ["The learned potential PET-OMat, first guess at the structure, which DFT may not use (19 atoms): 7 s on 4 vCPUs (AMD EPYC).", "r²SCAN single point (19 atoms, 32 k-points, spin-polarised): 93 s on 4 vCPUs (Intel Xeon).", "r²SCAN single point, 20 runs: from 20 s (19 atoms, 200 k-points, light settings) to 4.1 min (19 atoms, 200 k-points, spin-polarised, light settings) on 16 vCPUs (Intel Xeon), summing to 35 min.", "r²SCAN relaxation, 3 runs (19 atoms, 175 k-points, spin-polarised): from 56 s (5 steps) to 2.9 min (7 steps) on 16 vCPUs (Intel Xeon), summing to 6.2 min.", "r²SCAN single point with band energies (19 atoms, 392 k-points, bands at 154 k-points, spin-polarised): 2.4 min on 16 vCPUs (Intel Xeon).", "Together these used 12 vCPU-hours."]}}